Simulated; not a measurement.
{"film": "amorphous In–La oxide (In:La = 5:1)", "defect": "one added H", "series": "Added H atoms in amorphous In–La oxide (In:La = 5:1), from site to site", "method": "Plane-wave PAW DFT in our DFT code, at the one k-point (¼, ¼, ¼) and at the film's own fixed lattice. r²SCAN found the structures, with the middle of a smooth cutoff at 330 eV in the searches and then at 540 eV. HSE06, DD-PBE0 and HISS are single points at those structures, at 510 eV. DD-PBE0 has 1/ε∞ = 0.245 of exact exchange, by the film's calculated ε∞, and HISS is a double range-separated hybrid. An even number of electrons was relaxed without spin, and then tested for a lower magnetic state in r²SCAN, but in the hybrids only at saddles with a narrow gap. \"HSE06, relaxed\" is no single point, but has each structure converged again in HSE06. At each charge DFT relaxed starting structures about the site, and for a full shell that stayed there a learned potential proposed more. The lowest form at the site was taken, which needn't be the lowest in the cell. Where hops were searched, it then settled, step by step, into any lower minimum that it reaches with its electrons kept, either over less than 0.2 eV or, if that minimum is no hop away, by a way no higher than its lowest hop. Values are for the settled form unless they say otherwise. H was searched throughout one sphere, of radius 3.5 Å about an O, so its forms lie at different places. At +1 it's a hydroxyl. At −1 it was searched as H⁻ on metal, and separately as a hydroxyl beside two electrons that metals trap within 4.2 Å of the H, and a level takes the lower of those in each method unless it says otherwise. That second search mostly began by drawing two metals together as the O between them made way, or by making room for a lone pair on any Sn, Sb or Ge. It had no learned potential, hops or settling, so how fast its form arises is unknown, and charge 0 wasn't started from it. A formation energy has the Fermi level at the conduction edge, counts O from ½O₂ and H from ½H₂ at rest, and has Kumagai and Oba's correction for a charge's images. A level (q/q′) is the Fermi level at which those charges tie. Levels are counted from the same method's conduction edge in the perfect cell, with its atoms at rest, so a negative one is in the gap and a positive one in the band. That edge is at Γ, from a 2×2×2 mesh. Electrons that spread over more than a quarter of the atoms are the band's, and give no value. Atoms' shares and charges, lengths and harmonic wavenumbers are r²SCAN's. A free energy adds the ideal gas and three modes for each atom that comes or goes, and no other change in the film's vibrations or edges. To see whether the glass itself had relaxed, each full shell's form was undone, with any missing O put back in the best of up to 25 holes. A form one hop away wasn't, and may include such a gain. It's the end of one of the lowest few hops, and others may end lower. A metal counts as bonded to O and to H within 2.65 and 2.45 Å for In and 3.2 and 2.9 Å for La. A bond to O is broken or made if it passes that by 0.15 Å on both sides. Coordinates are in Å from the O, the vacant site, the H or the middle of two H.", "film's_making": "The film is modelled by 6 cubic and periodic cells of 150 atoms, with no surface and no hydrogen of their own. They're fully oxidised (In at +3, La at +3), so no cation dopes them, and they have no carriers. A learned potential cooled each from a melt, at 30 K/ps from 1,900 to 700 K, at no pressure. Its cations began mixed at random, and cells so small can't show whether they would separate. r²SCAN relaxed the cells to zero pressure, though a cube keeps a shear stress, mostly of 1 to 2 GPa, and aged them: it put a vacancy (neutral, and +2) or a proton at each O, or a hydride beside each metal atom, relaxed, undid that and relaxed again, and kept forms that were over 0.04 eV lower with no O–O or metal–metal bond. A wider search can still find lower ones. A sputtered or ALD film isn't made so, and its structure may differ.", "known_errors": "A random sample of defects was repeated, across some tens of amorphous oxides of In or Sn with various other cations. At the same structures, 34 r²SCAN levels differed in VASP by 0.03 eV, and 70 formation energies by 0.05 (root mean squares; 2 and 4% of the gap). From each method's conduction edge, 136 levels lay on average 0.53 eV higher in r²SCAN than in the RPA with G₀W₀'s edge, and 0.38 higher in HSE06 (20 and 14% of G₀W₀'s gap). DD-PBE0's and HISS's differed from the RPA's by 2 and 4% of it (root mean squares), though their gaps are 19 and 23% wider. None of those was a one-electron level, or that of a hydroxyl's own search. At 16 sites in ten oxides with other cations than In, Ga and Zn, about 50% more starts were added to r²SCAN's search for a hydroxyl at −1. Fourteen kept their energy within 0.05 eV. One came out 0.09 eV higher, and one 0.74 lower, which lowers its level by about a third of r²SCAN's gap. The following tests are of the same methods in amorphous In–Ga–Zn oxides. At 34 sites r²SCAN's search was repeated with twice the effort and another seed. Of their 60 forms, 49 kept their energy within 0.05 eV. Seven came out lower, by up to 0.4 eV (about 30% of r²SCAN's gap), and four higher, by up to 0.75. Forms in five compositions were relaxed again in cells eight times as large, in r²SCAN at the lower cutoff and with no new search. Some bare vacancies then gave their electrons to the band, and fell by 0.4 to 1.5 eV (30% of r²SCAN's gap or more), so the small cell can hold forms that a film wouldn't. They were all three neutral ones whose filled level lay within 0.3 eV of the conduction edge, three of 13 from there to 0.7, and seven of nine at +1 within 0.6, but none of 13 deeper forms. With electrons kept at the defect, 39 levels moved by 0.05 eV (root mean square; 4% of that gap), and 81 formation energies by 0.06, but 20 others, in which more than five atoms move over 0.5 Å, by 0.18 (15%). Those tests were made before the hydroxyl was searched at −1. With about twice the starts its energy stayed within 0.05 eV at 17 of 24 sites, fell at six, by up to 0.3 eV (about 25% of r²SCAN's gap), and rose at one, by 0.4. A site then also starts from the whole cell's other minima, which lowered about one in eight, by a median of 0.3 eV and up to 1.2. Others may be missed by as much. In cells eight times as large, 20 forms with two electrons trapped beside one H were relaxed again too. Five of the nine whose filled level lay over r²SCAN's conduction edge or within 0.3 eV of it gave them to the band, but none of 11 deeper ones. With their electrons kept, their levels moved by 0.05 eV (root mean square; 3% of r²SCAN's gap). With the hydroxyl, 13 r²SCAN levels differed in VASP by 0.02 eV (2% of the gap), and 11 lay on average 0.57 eV over the RPA's, HSE06's 0.36 over, DD-PBE0's 0.04 under and HISS's 0.06 over (19, 12, 1 and 2% of G₀W₀'s gap). The correction for images puts its whole charge at the H, which by a model of two point charges lowers its level by about 0.02 eV.", "lab_check": "Nothing that this method gives for defects in this film has been checked against measurements. Against six measured amorphous oxides with Sn or Mg, HSE06's gaps were on average 31% too narrow, and HISS's and DD-PBE0's 12 and 15% off (root mean squares). What follows is of the same method in oxides of In, Ga and Zn alone. We found no measured thermodynamic level or formation energy of this defect in an amorphous film, so those and their trends with composition are unchecked. r²SCAN and HSE06 make H a shallow donor in crystalline ZnO, In₂O₃ and β-Ga₂O₃, as H or muonium is observed to be, while DD-PBE0 and HISS put its (+1/−1) level 0.3 eV under β-Ga₂O₃'s conduction edge. In dense amorphous InGaZnO₄ each method makes the lowest H⁺ stabler than the lowest H⁻ up to the conduction edge, in all eight cells, and in HSE06 no neutral atom was stable at any of 58 sites, as measured carriers and muons imply. A hydroxyl beside two trapped electrons, which was searched after that check, is stabler than the cell's lowest H⁺ at the edge in one of them in DD-PBE0 and HISS, and in none in r²SCAN or HSE06. With no bar set, H⁻'s filled level there (at the 50 or so sites where it stood out from the valence band) was on average 27% shallower in HSE06 than a measured state that grows with H but may be OH's, and 3 to 6% deeper in HISS and DD-PBE0. Five of hydrogen's harmonic wavenumbers in crystalline ZnO and In₂O₃ were 5.3% from measured ones in r²SCAN (root mean square, with the stretches' anharmonicity taken out), which just misses our bar of 5%. HSE06's gap of amorphous InGaZnO₄ is 21% under measured ones, and DD-PBE0's and HISS's are 8 to 9% over.", "cell": {"atoms": "In50 La10 O90", "side_Å": 12.75, "film's_density_g/cm³": 6.82}, "site": "cell 3, site 96, an O that was chosen at random, apart from its cell's others", "cell's_gap_eV": {"r²SCAN": 1.56, "HSE06": 2.43, "DD-PBE0": 3.08, "HISS": 3.25, "HSE06, relaxed": 2.51}, "calculated_static_permittivity_in_the_correction": 17.0, "charges": [{"charge": "+1", "starting_structures": "55, of which 12 went to another place or bonding", "hydrogen_is": "a hydroxyl", "hydrogen": [{"nearest_O_Å": 0.987, "next_O_Å": 1.84, "between_those_O_Å": 2.8, "nearest_O's_metals": "In at 2.28 Å (6 O), In at 2.35 Å (6 O), La at 2.79 Å (7 O), La at 2.85 Å (7 O)", "Bader_charge_e": 0.59}], "from_the_chosen_site_Å": 3.13, "film's_change": {"furthest_move": "La by 0.30 Å"}, "atoms_within_3.5_Å_xyz": "H 0.00 0.00 0.00; O -0.87 -0.38 -0.26; O 1.33 0.79 1.00; La -1.02 1.35 1.99; In -0.18 -1.22 -2.35; In -1.32 -2.46 0.57; O 1.91 -1.02 -1.86; In 2.93 0.28 -0.53; In 1.74 -0.84 2.39; O 0.22 -2.31 2.09; O 0.07 -3.02 -1.07; O -0.49 0.89 -3.08; O 2.98 -1.53 0.80; O -2.56 2.37 0.03", "H's_wavenumbers_cm⁻¹": [3291, 1114, 842], "formation_energy_eV": {"r²SCAN": -0.78, "HSE06": -0.67, "DD-PBE0": -0.38, "HISS": -0.38, "HSE06, relaxed": -0.64}, "of_which_the_images'_correction_in_r²SCAN_eV": 0.09, "to_add_for_a_free_energy_eV": {"for its H, against 0.05 bar of H₂": {"100 °C": 0.44}}}, {"charge": "0", "searched_without": "any start from the hydroxyl beside trapped electrons, which with one electron may be a form too, and the lowest", "starting_structures": "2, of which 1 trapped their charge elsewhere in the film and 1 gave electrons to the conduction band", "no_form": "r²SCAN found none here, and the hybrids weren't tried."}, {"charge": "−1", "searched_as": "H⁻ on metal", "starting_structures": "45, of which 10 went to another place or bonding and 14 gave electrons to the conduction band", "hydrogen_is": "H on metal", "hydrogen": [{"nearest_O_Å": 2.624, "its_metals": "In at 1.86 Å (5 O), In at 2.24 Å (5 O), La at 2.54 Å (6 O)", "Bader_charge_e": -0.5}], "from_the_chosen_site_Å": 2.67, "film's_change": {"furthest_move": "O by 2.42 Å", "move_over_0.5_Å": "2 O and 2 In", "bonds_broken": "3 In–O and 1 La–O", "bonds_made": "4 In–O and 2 La–O"}, "atoms_within_3.5_Å_xyz": "H 0.00 0.00 0.00; In -1.62 -0.19 0.89; In 1.52 0.18 1.63; La 1.31 -1.70 -1.36; O 1.55 -1.84 1.05; O -1.74 2.01 0.59; O -0.25 -0.25 2.82; O 1.98 0.41 -2.00; O 0.94 2.78 -0.88; O -0.99 -2.06 -2.05; In 0.39 1.61 -2.60; O -3.04 -0.31 -0.75; O -1.49 -2.31 1.60; O 1.01 2.30 2.02; O 3.24 0.86 0.74; O -1.69 1.32 -2.68", "H's_wavenumbers_cm⁻¹": [1398, 814, 696], "formation_energy_eV": {"r²SCAN": 1.27, "HSE06": 1.19, "DD-PBE0": 0.88, "HISS": 0.79, "HSE06, relaxed": 1.14}, "of_which_the_images'_correction_in_r²SCAN_eV": 0.06, "to_add_for_a_free_energy_eV": {"for its H, against 0.05 bar of H₂": {"100 °C": 0.3}}}, {"charge": "−1", "searched_as": "a hydroxyl beside two trapped electrons", "starting_structures": "81, of which 44 gave electrons to the conduction band, 10 went to another place or bonding and 7 trapped their charge elsewhere in the film", "hydrogen_is": "a hydroxyl", "hydrogen": [{"nearest_O_Å": 0.987, "next_O_Å": 1.72, "between_those_O_Å": 2.68, "nearest_O's_metals": "In at 2.13 Å (6 O), In at 2.25 Å (6 O), La at 2.49 Å (7 O)", "Bader_charge_e": 0.61}], "trapped_electrons": {"of_the_highest_filled_level": "In with 3 O has 24% (and gains 0.79 e), In with 4 O has 11% (and gains 0.35 e)", "closest_of_those_metals": "In–In at 2.89 Å, against 3.54 in the perfect film"}, "from_the_chosen_site_Å": 2.28, "film's_change": {"furthest_move": "O by 1.48 Å", "move_over_0.5_Å": "2 O and 2 In", "bonds_broken": "4 In–O", "bonds_made": "3 In–O"}, "atoms_within_3.5_Å_xyz": "H 0.00 0.00 0.00; O -0.08 -0.94 0.28; O 0.61 1.52 -0.54; O -2.02 0.93 0.99; In 0.16 0.47 -2.47; In 1.28 -0.94 2.07; In -0.42 2.35 1.14; In -1.94 -1.28 1.28; O 1.84 -0.64 -1.90; O 0.76 1.22 2.47; O -1.96 0.28 -2.32; In 2.80 1.13 -0.48; La 1.13 -2.72 -0.98; O 2.97 -0.29 1.10", "H's_wavenumbers_cm⁻¹": [3229, 1079, 910], "trapped_electrons'_Kohn–Sham_level_eV": {"r²SCAN": -0.63, "HSE06": -1.16, "DD-PBE0": -1.79, "HISS": -1.65, "HSE06, relaxed": -1.16}, "formation_energy_eV": {"r²SCAN": 0.72, "HSE06": 0.46, "DD-PBE0": 0.17, "HISS": 0.17, "HSE06, relaxed": 0.44}, "of_which_the_images'_correction_in_r²SCAN_eV": 0.06, "to_add_for_a_free_energy_eV": {"for its H, against 0.05 bar of H₂": {"100 °C": 0.44}}, "relaxed_at_+1,_in_r²SCAN_at_the_lower_cutoff": {"over_the_form_given_at_+1_eV": 0.79, "film's_furthest_atom_from_its_first_place_Å": 0.72}}], "level_(+1/−1)_from_the_conduction_edge_eV": {"r²SCAN": 0.75, "HSE06": 0.57, "DD-PBE0": 0.27, "HISS": 0.28, "HSE06, relaxed": 0.54}, "that_level_with_each_form_at_−1_eV": {"searched as H⁻ on metal": {"r²SCAN": 1.03, "HSE06": 0.93, "DD-PBE0": 0.63, "HISS": 0.59, "HSE06, relaxed": 0.89}, "searched as a hydroxyl beside two trapped electrons": {"r²SCAN": 0.75, "HSE06": 0.57, "DD-PBE0": 0.27, "HISS": 0.28, "HSE06, relaxed": 0.54}}, "stable_charge_at_the_conduction_edge,_before_any_hop": {"r²SCAN": "+1", "HSE06": "+1", "DD-PBE0": "+1", "HISS": "+1", "HSE06, relaxed": "+1"}, "those_methods_agree_on_it": true, "notes": ["In the first form at −1, the film doesn't go back once the defect is undone, but in r²SCAN stays 1.26 eV over where it began.", "In the second form at −1, the film doesn't go back once the defect is undone, but in r²SCAN stays 0.29 eV over where it began."], "note_on_the_runs": "A run of rough relaxations has up to four, with the time of all and the steps of the longest.", "run_times": ["rough r²SCAN relaxations of a search, in our DFT code, 54 runs (150 to 151 atoms): 78 to 2,962 s each on 4 vCPUs (AMD EPYC, AMD EPYC 9755, Intel Xeon).", "relaxations with a learned potential, and not DFT, 2 runs (151 atoms): 6 to 7 s each on one shared H100.", "r²SCAN relaxation and single point, in our DFT code, 6 runs (150 to 151 atoms): 170 to 336 s each on 8 vCPUs (AMD EPYC, AMD EPYC 9755, Intel Xeon).", "single points in HSE06, DD-PBE0, HISS, with the search for lower states, in our DFT code, 4 runs (150 to 151 atoms): 38 to 44 s each on one H100.", "HSE06 relaxation and single point, in our DFT code, 4 runs (150 to 151 atoms): 22 to 27 s each on one H100.", "r²SCAN force constants by finite differences, in our DFT code, 3 runs (151 atoms): 184 to 447 s each on 8 vCPUs (AMD EPYC, AMD EPYC 9755).", "the molecule H₂ in each method, in our DFT code (2 atoms): 108 s on 8 vCPUs (AMD EPYC 9755).", "single points in r²SCAN, HSE06, DD-PBE0, HISS, with the search for lower states, in our DFT code (150 atoms): 114 s on one H100.", "single points in HSE06, with the search for lower states, in our DFT code (150 atoms): 35 s on one H100."]}